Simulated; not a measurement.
{"title": "V dissolved in C49 TiSi₂", "series": ["Guests in C49 TiSi₂, between the sites", "Guests in C49 TiSi₂, on the Si site", "Guests in C49 TiSi₂, on the Ti site", "V in silicides, between the sites", "V in silicides, on a metal's site", "V in silicides, on a non-metal's site"], "method": "Plane-wave PAW DFT in our DFT code, in a neutral periodic cell of the ideal crystal, of fixed size, at 0 K, with no zero-point energy or spin–orbit coupling. The learned potential PET-OMat-S 1.0 proposed starting structures, and gives none of the values. r²SCAN relaxed them with quicker settings: a 2×2×2 k-mesh, a smearing of 0.2 eV, coarser grids, larger cores for a host's late metals, and plane waves that fade out around 390 eV. r²SCAN's energies are single points at those structures, on a 5×5×5 mesh (interpolated from a coarser one) with that cutoff at 390 eV and a search for lower electronic and magnetic states, and are extrapolated from a smearing of 0.1 eV to none. PBEsol, RPBE and optB86b-vdW gave single points on the coarse mesh, with spin only where r²SCAN has moments and with those structures stretched to each one's own lattice, and take r²SCAN's correction for the mesh.", "definitions": "A solution energy is that of putting one guest atom in the crystal, and is positive where that costs energy. The guest comes from body-centred cubic V. A removed host atom goes to a reservoir at either of two limits. Each is where the host meets that pure element (hexagonal close-packed Ti; diamond-cubic Si) or, if that comes first, where the other element's vacancies cost nothing. Each method has its own limits, which are named as in r²SCAN. These are outer bounds, which ignore antisites, the host's other compounds and any that the guest would form. A relaxation volume is by how much the defect would swell the crystal at a fixed shape (which the bulk modulus also assumes), from the cell's pressure. The strain energy is roughly what that swelling would take off the solution energy, and hasn't been taken off. A route's highest saddle includes the making of any vacancy, and so is its activation energy in equilibrium, along its easiest direction. Routes and sites that aren't listed aren't compared, and may be lower.", "known_errors": "These solution energies haven't been checked against measurements. Interstitials' barriers in compounds haven't been checked against measurements. In compounds, activation energies were on average 51% off the measured ones, and 9 of 10 were too high. That misses our mark for the values. In tests, a final mesh 1.6 times as dense moved 9 solution energies by 0.03 eV on average (0.9% of their size, and 0.06 eV at most). Cells of twice the size moved 15 solution energies by 0.05 eV on average (1.4% of their size, and 0.19 eV at most). VASP in our DFT code's place moved 9 solution energies by 0.01 eV on average (0.3% of their size, and 0.03 eV at most).", "doubts": ["Some of these results are doubtful; see the notes after them."], "host": {"name": "C49 TiSi₂", "structure": "ZrSi₂ type (C49)", "space_group": "Cmcm (63)", "r²SCAN lattice constants, Å": [3.527, 13.514, 3.565], "r²SCAN bulk modulus, GPa": 139, "supercell": "120 sites, at least 13.2 Å from their images", "formation energy, eV per atom": {"r²SCAN": -0.55, "PBEsol": -0.67, "RPBE": -0.52, "optB86b-vdW": -0.57}, "r²SCAN mean Bader charges, e": {"Ti": 1.25, "Si": -0.62}, "r²SCAN chemical potentials, in eV from the pure elements'": {"Ti-rich (where Si vacancies cost nothing)": {"Ti": -0.25, "Si": -0.71}, "Si-rich": {"Ti": -1.66, "Si": 0.0}}}, "sites": {"on the Ti site": {"solution energy, eV": {"against pure Ti": {"r²SCAN": 0.92, "PBEsol": 0.9, "RPBE": 0.85, "optB86b-vdW": 0.94}, "Ti-rich (where Si vacancies cost nothing)": {"r²SCAN": 0.68, "PBEsol": 0.9, "RPBE": 0.66, "optB86b-vdW": 0.94}, "Si-rich": {"r²SCAN": -0.73, "PBEsol": -1.11, "RPBE": -0.72, "optB86b-vdW": -0.76}}, "agreement": "r²SCAN, PBEsol, RPBE and optB86b-vdW put its value against pure Ti from 0.85 to 0.94 eV, a spread of 10% of r²SCAN's value.", "in r²SCAN": {"guest's nearest atoms' distances, Å": {"Si": [2.56, 2.56, 2.56, 2.56, 2.6, 2.6, 2.61, 2.61, 2.84, 2.84]}, "guest's Bader charge, e": 0.92, "guest's Bader volume, Å³": 10.4, "guest's moment, μB": 0.0, "relaxation volume, Å³": -3.8, "those distances in the perfect crystal, Å": {"Si": [2.58, 2.58, 2.58, 2.58, 2.66, 2.66, 2.66, 2.66, 2.81, 2.81], "Ti": [3.31, 3.31]}, "guest's distance from the site, Å": 0.05, "largest move of a host atom, Å": 0.04, "strain energy of the fixed cell, eV": 0.0, "atoms around the guest (x y z from it, Å)": "Si -1.73 0.64 -1.76; Si 1.73 0.64 -1.76; Si -1.73 0.64 1.76; Si 1.73 0.64 1.76; Si 1.76 -1.92 0.00; Si -1.76 -1.92 0.00; Si 0.00 -1.92 -1.78; Si 0.00 -1.92 1.78; Si -1.75 2.23 0.00; Si 1.75 2.23 0.00; Ti 0.00 2.83 -1.78; Ti 0.00 2.83 1.78"}}, "on the Si site": {"solution energy, eV": {"against pure Si": {"r²SCAN": 0.47, "PBEsol": 0.84, "RPBE": 0.54, "optB86b-vdW": 0.64}, "Ti-rich (where Si vacancies cost nothing)": {"r²SCAN": -0.24, "PBEsol": -0.16, "RPBE": -0.14, "optB86b-vdW": -0.2}, "Si-rich": {"r²SCAN": 0.47, "PBEsol": 0.84, "RPBE": 0.54, "optB86b-vdW": 0.64}}, "agreement": "r²SCAN, PBEsol, RPBE and optB86b-vdW put its value against pure Si from 0.47 to 0.84 eV, a spread of 79% of r²SCAN's value.", "in r²SCAN": {"guest's nearest atoms' distances, Å": {"Si": [2.54, 2.54, 2.66, 2.66, 2.68, 2.68], "Ti": [2.61, 2.61, 2.62, 2.62, 3.24, 3.24]}, "guest's Bader charge, e": 0.55, "guest's Bader volume, Å³": 11.8, "guest's moment, μB": 0.46, "relaxation volume, Å³": 3.3, "those distances in the perfect crystal, Å": {"Si": [2.38, 2.38], "Ti": [2.58, 2.58, 2.58, 2.58, 2.81, 2.81]}, "guest's distance from the site, Å": 0.55, "largest move of a host atom, Å": 0.25, "strain energy of the fixed cell, eV": 0.0, "atoms around the guest (x y z from it, Å)": "Si 0.00 1.91 1.67; Si 0.00 1.91 -1.67; Ti 1.82 -0.03 1.87; Ti -1.82 -0.03 1.87; Ti 1.82 -0.03 -1.87; Ti -1.82 -0.03 -1.87; Si 1.77 -1.98 0.00; Si -1.77 -1.98 0.00; Si 0.00 -1.99 1.79; Si 0.00 -1.99 -1.79; Ti 1.78 2.71 0.00; Ti -1.78 2.71 0.00", "each Wyckoff site's energy over the lowest, with the quicker settings, eV": [["4c", 0.0], ["4c", 0.49]]}}, "added, as an interstitial": {"solution energy, eV": {"r²SCAN": 2.65, "PBEsol": 2.86, "RPBE": 2.46, "optB86b-vdW": 2.61}, "agreement": "r²SCAN, PBEsol, RPBE and optB86b-vdW put it from 2.46 to 2.86 eV, a spread of 15% of r²SCAN's value.", "in r²SCAN": {"form": "The guest lies off the sites, 1.89 Å from the nearest.", "guest's nearest atoms' distances, Å": {"Si": [2.21, 2.21, 2.21, 2.21, 2.24], "Ti": [2.59, 2.83, 2.83, 2.83, 2.83]}, "guest's Bader charge, e": 0.22, "guest's Bader volume, Å³": 10.3, "guest's moment, μB": 0.0, "relaxation volume, Å³": 25.8, "atoms around the guest (x y z from it, Å)": "Si 2.08 -0.73 0.00; Si -2.08 -0.73 0.00; Si 0.00 -0.79 2.07; Si 0.00 -0.79 -2.07; Si 0.00 2.24 0.00; Ti 0.00 -2.59 0.00; Ti 1.77 1.29 1.79; Ti 1.77 1.29 -1.79; Ti -1.77 1.29 -1.79; Ti -1.77 1.29 1.79", "strain energy of the fixed cell, eV": 0.17}}}, "compared": {"Ti-rich (where Si vacancies cost nothing)": {"lowest of these sites": {"r²SCAN": "Si site", "PBEsol": "Si site", "RPBE": "Si site", "optB86b-vdW": "Si site"}, "each route's highest saddle over the guest on its lowest site, eV": {"as an interstitial": {"r²SCAN": 5.13, "PBEsol": 5.25, "RPBE": 4.79, "optB86b-vdW": 5.06}, "by Ti vacancies": {"r²SCAN": 8.45, "PBEsol": 8.68, "RPBE": 7.62, "optB86b-vdW": 8.52}}, "lowest of these routes": {"r²SCAN": "as an interstitial", "PBEsol": "as an interstitial", "RPBE": "as an interstitial", "optB86b-vdW": "as an interstitial"}}, "Si-rich": {"lowest of these sites": {"r²SCAN": "Ti site", "PBEsol": "Ti site", "RPBE": "Ti site", "optB86b-vdW": "Ti site"}, "each route's highest saddle over the guest on its lowest site, eV": {"as an interstitial": {"r²SCAN": 5.63, "PBEsol": 6.2, "RPBE": 5.36, "optB86b-vdW": 5.62}, "by Ti vacancies": {"r²SCAN": 6.12, "PBEsol": 5.59, "RPBE": 5.44, "optB86b-vdW": 5.69}}, "lowest of these routes": {"r²SCAN": "as an interstitial", "PBEsol": "by Ti vacancies", "RPBE": "as an interstitial", "optB86b-vdW": "as an interstitial"}}}, "notes_on_the_results": {"doubts": ["The route by Ti vacancies has doubts, which its own record lists."]}, "run_times": ["r²SCAN relaxation of the perfect supercell, in our DFT code (120 atoms): 64 s on 16 vCPUs (AMD EPYC).", "r²SCAN single points at the full cutoff, on the fine mesh with a search for lower electronic states, and on the coarse mesh, in our DFT code, 8 runs (120 to 121 atoms): 26 to 36 s each on one H100.", "single points in PBEsol, RPBE, optB86b-vdW, in our DFT code, 4 runs (120 to 121 atoms): 11 to 43 s each on one H100.", "relaxations of a reference crystal or molecule in each functional, in our DFT code, 8 runs (1 to 8 atoms): 5 to 69 s each on 8 vCPUs (AMD EPYC).", "a search for single sites' forms with the learned potential PET-OMat-S 1.0, which only proposes structures, 2 runs (120 atoms): 57 to 89 s each on 4 vCPUs (AMD EPYC).", "r²SCAN relaxations of one site, in our DFT code, 2 runs (120 atoms): 188 to 543 s each on 8 vCPUs (AMD EPYC 9755).", "a search for forms and paths with the learned potential PET-OMat-S 1.0, which only proposes structures (121 atoms): 806 s on 8 vCPUs (AMD EPYC).", "a stretch of the search for the lowest path, which is many r²SCAN relaxations and elastic bands, in our DFT code (121 atoms): 354 s on one H100."]}